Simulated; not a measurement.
{"step": "PH2* → PH* + H*", "face": "CoAl(110)", "about": "Part of a network of reactions for the thermal atomic layer deposition of CoAl on itself. The slab was cut from the crystal at rev-vdW-DF2's lattice (a = 2.839 Å), and is 6.2 Å thick, with its lowest 50% of atoms held and Al and Co outermost. It's the face that NiAl and RhAl have lowest in rev-vdW-DF2, and its surface energy is 5% above that of CoAl's own lowest, (210), at the middle of the film's range of chemical potentials. In rev-vdW-DF2's tests of this slab with Cl, CO and an adatom, a finer k-mesh than the energies' moved an energy of adsorption by up to 0.02 eV (0.8%), a wider cell (where the site was the same) by 0.006 eV (0.3%), and more held layers by 0.04 eV (1.9%), where the percentages are of those energies' mean size. The clean slab has no moment in rev-vdW-DF2, but r²SCAN+rVV10 has a magnetic state that is 41 meV an atom lower, which isn't used.", "method": "Plane-wave PAW DFT in our DFT code. rev-vdW-DF2 made the structures and vibrations, from starts that learned potentials proposed, and r²SCAN+rVV10, optB88-vdW and RPBE are single points on those structures. optB88-vdW is close kin to rev-vdW-DF2, so their agreement shows little, and RPBE has no dispersion, so it binds large fragments too weakly. A star marks what is adsorbed. Each fragment is alone in its cell on a clean face, where a film that grows is crowded and rough. Energies are electronic, with no zero-point energy unless they say so. The slab is Al32Co32, with its lowest 32 atoms held, in a cell of 0.91 nm² by 22.5 Å, with a dipole correction. Its k-mesh is 2×2 shifted for structures and 3×3 shifted for energies, which are extrapolated from a Gaussian smearing of 0.2 eV. Each energy had a search for lower electronic states. rev-vdW-DF2's also tested for a magnet, and the other methods have spin only where it found one. Wavenumbers are with the slab held still, so by the reduced mass the stretch of a bond to one of its atoms is too low, by up to about half where that atom is much the lighter. Reactants and products are each at their lowest found, and apart, from runs that aren't among those timed here. Atoms count as bonded within 1.22 times the sum of their covalent radii plus 0.1 Å, and hollows of different stacking aren't told apart.", "search": "The learned potential PET-MAD began 18 scans and 40 guesses with the bonds half made, and refined the lowest, which it also tried at 24 other places. Another learned potential climbed from 32 copies of the lowest tops. DFT tried 1 of the lowest paths, and a lower one may exist. Moves between sites and conformers are taken to be faster than the step. One calculator jumped between all these structures, which is the likely cause of any warning on its trajectory's energy.", "known_errors": ["Against 15 barriers of small molecules on Ru, Rh, Ir and NiAl, derived from measurements (three are those of functionals that match molecular beams, one of them RPBE), the mean absolute error was 0.41 eV (46% of the mean size) in rev-vdW-DF2, 0.50 (55%) in r²SCAN+rVV10, 0.35 (39%) in optB88-vdW and 0.16 (18%) in RPBE. On average rev-vdW-DF2 put the 7 from the gas 0.56 eV (77%) too low, the 5 splittings on the surface 0.29 eV (31%) too low and the 3 recombinations 0.28 eV (22%) too high. In rev-vdW-DF2, 29 differences between them of over 0.2 eV (0.87 on average) were 58% off, and 86% had the right sign. So rev-vdW-DF2 missed our pass mark (0.2 eV and 25%, with differences under 50% off and 85% right in sign). RPBE met it. Trends between faces are barely tested. No measured case had a halogen, a precursor or a large ligand, or was on Mo or a silicide.", "A random 162 steps were searched again on PET-MAD alone, about three times as hard and from another seed. In rev-vdW-DF2 its top was over 0.1 eV lower (about 14% of a typical barrier) in 24, and that much higher in 11. Only 10 of the lower ones were converged saddles that lead to the products, and those were at most 0.5 eV lower.", "As a test of the program alone, VASP made r²SCAN+rVV10 single points on the same structures for 1099 steps of smaller fragments without spin. Its barriers differed from our DFT code's by a mean 0.004 eV (0.6% of their mean size), and by at most 0.03."], "outcome": "The top is a saddle that was converged on DFT's forces, with a negative curvature along its mode. DFT relaxations from its two sides gave the structures before and after it. Those could stop at 0.05 eV/Å, so either may be a shelf and no true minimum.", "top_above_the_reactants_eV": {"rev-vdW-DF2": 0.27, "r²SCAN+rVV10": 0.32, "optB88-vdW": 0.3, "RPBE": 0.31, "range": "0.05 eV, 17% of their mean size (0.05 eV without RPBE)"}, "reaction_energy_eV": {"rev-vdW-DF2": -0.31, "r²SCAN+rVV10": -0.41, "optB88-vdW": -0.25, "RPBE": -0.21, "range": "0.20 eV, 68% of their mean size (0.16 eV without RPBE)", "signs": "agree"}, "rates": {"about": "By transition-state theory, at kT/h over the highest in free energy of the top and the two sides, with no tunnelling, diffusion or count of equivalent paths. Where two fragments meet, a constant is per site, and is to be multiplied by both coverages. The adsorbate's atoms vibrate harmonically on a rigid slab, with imaginary modes and those under 50 cm⁻¹ raised to that, which understates the entropy of what is loosely bound.", "°C": [200, 300, 400], "forward": {"rev-vdW-DF2_zero_point_change_to_the_top_eV": -0.11, "rev-vdW-DF2_prefactor_over_the_top_at_300_°C_per_s": "1.0e+13", "log10_rate_constant_per_s": {"rev-vdW-DF2": [11.3, 11.6, 11.9], "r²SCAN+rVV10": [10.7, 11.2, 11.5], "optB88-vdW": [10.9, 11.3, 11.6], "RPBE": [10.8, 11.2, 11.5], "range": [0.6, 0.4, 0.4], "range_without_RPBE": [0.6, 0.4, 0.4]}}, "backward": {"rev-vdW-DF2_zero_point_change_to_the_top_eV": -0.02, "rev-vdW-DF2_prefactor_over_the_top_at_300_°C_per_s": "5.7e+12", "log10_rate_constant_per_s": {"rev-vdW-DF2": [6.7, 7.8, 8.5], "r²SCAN+rVV10": [5.1, 6.5, 7.4], "optB88-vdW": [7.0, 8.0, 8.7], "RPBE": [7.3, 8.3, 9.0], "range": [2.2, 1.8, 1.6], "range_without_RPBE": [1.9, 1.5, 1.3]}}}, "in_rev-vdW-DF2": {"apart": {"PH2*": "P to 2 Al and 2 Co", "H*": "H to 2 Co", "PH*": "P to 2 Al and 2 Co"}, "along_the_path": {"before": {"eV_against_the_top_on_the_structures_mesh": 0.0, "parting_P1–H2_Å": 1.68, "bonded": "P to 2 Al and 2 Co; H to 1 Co"}, "top": {"eV_against_the_top_on_the_structures_mesh": 0.0, "parting_P1–H2_Å": 1.79, "bonded": "P to 2 Al and 2 Co; H to 1 Co"}, "after": {"eV_against_the_top_on_the_structures_mesh": -0.41, "parting_P1–H2_Å": 3.01, "bonded": "P to 2 Al and 2 Co; H to 2 Co"}}, "at_the_top": {"bonds_to_the_slab_Å": {"P1–Co(s)": [2.21, 2.33], "P1–Al(s)": [2.57, 2.9], "H2–Co(s)": [1.55]}, "own_bonds_Å": {"P1–H2": 1.79, "P1–H3": 1.48}, "bader_charge_e": -0.56, "bader_charges_e": {"P1": 0.06, "H2": -0.16, "H3": -0.46}, "work_function_eV": {"clean": 5.0, "with_it": 4.97}, "d_band_centre_of_the_bonded_atoms_when_clean_eV": -0.72, "largest_move_of_a_slab_atom_Å": 0.15, "wavenumbers_cm-1": "208i 155 214 291 436 592 727 1691 1928", "structure_Å": "P1 0.00 0.00 1.70; H2 -1.07 -1.42 1.45; H3 1.06 -0.96 2.07; Al(s) 1.49 -1.18 -0.03; Al(s) -1.95 1.24 -0.06; Co(s) -1.06 -1.09 -0.06; Co(s) 0.53 1.15 -0.12"}}, "run_times": ["a search for a fragment's poses with the learned potential PET-MAD (67 atoms): 99 s on 16 vCPUs (AMD EPYC).", "a search for a step's saddles with the learned potential PET-MAD (67 atoms): 691 s on 16 vCPUs (AMD EPYC).", "rev-vdW-DF2 search for a saddle and its ends in our DFT code, with the learned potential PET-MAD choosing the steps (67 atoms): 186 s on 16 vCPUs (AMD EPYC).", "rev-vdW-DF2 relaxation of a slab in our DFT code (64 atoms): 17 s on 16 vCPUs (AMD EPYC).", "rev-vdW-DF2 single point on a slab in our DFT code, with a search for lower electronic states, 3 runs (64 to 67 atoms): 11 to 238 s each on 16 vCPUs (AMD EPYC).", "r²SCAN+rVV10 single point on a slab in our DFT code, with a search for lower electronic states, 2 runs (64 to 67 atoms): 62 to 71 s each on 16 vCPUs (AMD EPYC).", "optB88-vdW single point on a slab in our DFT code, with a search for lower electronic states, 2 runs (64 to 67 atoms): 23 to 35 s each on 16 vCPUs (AMD EPYC, Intel Xeon).", "RPBE single point on a slab in our DFT code, with a search for lower electronic states, 2 runs (64 to 67 atoms): 15 to 23 s each on 16 vCPUs (AMD EPYC).", "searches for saddles and their ends with a learned potential, and not DFT (67 atoms): 14 s on one shared H100.", "rev-vdW-DF2 force constants of an adsorbate by finite differences in our DFT code (67 atoms): 131 s on 16 vCPUs (AMD EPYC)."]}